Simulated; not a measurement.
{"formula": "SrCd2Sb2", "space_group": "P-3m1", "property": "relaxed structure and ground state", "method": {"name": "MS2", "program": "VASP 6.6.1", "in_general": "The crystal is relaxed with density functional theory in VASP, a plane-wave PAW code, using MS2, a meta-GGA functional, with spin. DFT starts from a learned potential's guess (PET-MAD or PET-OMat) where that lies near the starting structure, and from the starting structure too where the guess goes far. A few collinear magnetic orders are tried wherever a moment survives, and the relaxation keeps the starting symmetry unless such an order lowers it. All this is at 0 K, for perfectly ordered crystals, without zero-point energy, spin–orbit coupling, a Hubbard U or long-range dispersion forces. VASP gives the energies, forces and stresses, and our own optimiser moves the atoms and the cell, with the stress corrected for the finite cutoff. In our tests, runs on one structure settled in states up to 0.17 eV per atom apart, and volumes were up to 8% too small."}, "caution": "Some of these results are doubtful; see the notes after them.", "structure": {"cell": {"a": 4.707, "c": 7.791}, "sites": [["Sr", "1a", 0, 0, 0], ["Cd", "2d", "1/3", "2/3", 0.3707], ["Sb", "2d", "1/3", "2/3", 0.7492]], "relaxed_in": "MS2", "starting_structure": "a measured one from the Crystallography Open Database", "before_relaxation": {"space_group": "P-3m1", "cell": {"a": 4.709, "c": 7.822}, "sites": [["Sr", "1a", 0, 0, 0], ["Cd", "2d", "1/3", "2/3", 0.3692], ["Sb", "2d", "1/3", "2/3", 0.7492]]}}, "values": {"volume_Å3_per_atom": 29.89, "density_g_per_cm3": 6.18, "formation_energy_eV_per_atom": -0.505, "band_gap_eV": 0.15, "least_direct_gap_eV": 0.22, "magnetic_order": "none"}, "measured": ["Measured at an unlisted temperature: a = 4.709 Å and c = 7.822 Å (Zeitschrift für Naturforschung B 33, 382, 1978; COD 7221362). The relaxed volume is 0.5% smaller. In the measured cell, the relaxed fractional coordinates put every atom within 0.02 Å of its measured place."], "notes_on_the_results": {"notes": ["Relaxed SrCd₂Sb₂: space group P-3m1, 5 atoms in the primitive cell, 29.89 Å³ per atom, 6.18 g/cm³", "Neighbours: Sr has 6 Sb at 3.35 Å [octahedron]. Cd has 4 Sb (3 at 2.87 and 1 at 2.95 Å) and 3 Cd at 3.38 Å. Sb has 4 Cd (3 at 2.87 and 1 at 2.95 Å) and 3 Sr at 3.35 Å. The shortest Sr–Cd distance is 3.97 Å.", "Formation energy: −0.505 eV per atom, from fcc Sr (space group Fm-3m), hcp Cd (space group P6_3/mmc) and rhombohedral Sb (space group R-3m).", "Magnetism: no moments survive from a start with parallel spins.", "Band gap (MS2): 0.15 eV, indirect, from Γ to a point near k = (0, 0, 0.18). At their nearest, the two edges' k-points lie 0.15 Å⁻¹ apart. The least direct gap is 0.22 eV, at a point near k = (0, 0, 0.08). Here k is in the reciprocal axes of the conventional cell.", "With the PAW file Sb_sv_GW, MS2's forces can be rough on this run's grid, so the atoms' positions and the cell may be slightly off, and with them the gap and its edges' k-points."], "on_the_method": {"caveats": ["With the PAW file Sb_sv_GW, MS2's forces can be rough on this run's grid, so the atoms' positions and the cell may be slightly off, and with them the gap and its edges' k-points."]}}, "run_times": {"this_calculation": ["VASP, MS2 single point, 3 runs (5 atoms): from 91 s (36 k-points, spin-polarised, light settings) to 2.8 min (196 k-points) on 4 vCPUs, summing to 6.3 min.", "The learned potential PET-OMat, finite-difference Hessian to precondition DFT's relaxation (5 atoms): 9 s on 4 vCPUs (AMD EPYC).", "VASP, MS2 relaxation (5 atoms, 75 k-points, 4 steps): 6.2 min on 4 vCPUs (AMD EPYC).", "VASP, MS2 single point with band energies (5 atoms, 196 k-points, bands at 179 k-points): 20 min on 4 vCPUs (AMD EPYC).", "Together these used 2.2 vCPU-hours."]}}